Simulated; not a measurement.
{"series": "A molecule breaks one of a surface atom's bonds (the etchant: HF; the proton's relay: H₂O; the surface: Ge(111), with one H on each top Ge atom; the site: 1; the bond: to *Ge (a back bond); the atom's bonds to the solid: 1; the added atom: Si)", "what_changes": "the atom's end groups", "about": "These values are gathered from the members' own records, and the series may have further members that aren't given here. A pair of members is compared in the methods that have both. The methods disagree on it if two put it in opposite orders, each by more than any stated margin, and it's otherwise too close to tell if one is within that margin. Signs are counted likewise. A percentage is null where the mean size is within the margin. Agreement between methods doesn't show that they're right.", "quantities": [{"quantity": "the barrier from the lowest earlier minimum on the surface to the saddle, in eV", "methods_and_checks": ["Plane-wave PAW DFT on slabs in VASP 6.6.1, with no zero-point terms. A learned potential proposed the structures, r²SCAN+rVV10 converged them, and any other method is a single point on those. Where 17 saddles from the same search were set against experiments, mostly for small molecules on silicon and metals, r²SCAN+rVV10's energy from the gas was off by 0.38 eV on average (70% of their mean size), and too low in 16. Against seven measured activation energies of eliminations from silanes, halodisilanes and germanes in the gas, r²SCAN+rVV10 with zero-point terms was off by 0.18 eV on average (8%), and missed our mark on the changes between like reactions (0.28 eV off, or about 100% of their mean size). On those molecules ωB97M-V (7%) and CCSD(T) (5%) met our marks. The highest step of one atom's removal didn't predict the measured activation energies of eight whole etches of Si and SiO₂, and missed our mark. Three of those, all by halogens or their atoms, had a stage for which no path to a stable product was found, and the other five were off by 0.8 eV on average (about 80%). These checks, and any counts of repeated searches, are from calculations in our DFT code, another code. The quickest 26 of 28 steps that were searched afresh in both codes had the same sort of outcome, though in one a search found only a part of the path. Their r²SCAN+rVV10 barriers and other energies differed by a mean 0.018 eV (under 2%), and by at most 0.05 eV but for two reaction energies (0.13 and 0.28 eV), whose searches probably found different products. The other 2 weren't compared. RPBE has no dispersion term, so can put a state that dispersion binds, as it does a large adsorbed molecule, far too high. The methods' agreement is therefore also counted without it. A value “on a cluster” is a hybrid's on the slab, corrected to the named method on a cluster that is cut from it, and so isn't independent of that hybrid's."]}, {"quantity": "the largest rise on the whole way from the reactants to the products, any desorption included, in eV", "methods_and_checks": ["Plane-wave PAW DFT on slabs in VASP 6.6.1, with no zero-point terms. A learned potential proposed the structures, r²SCAN+rVV10 converged them, and any other method is a single point on those. Where 17 saddles from the same search were set against experiments, mostly for small molecules on silicon and metals, r²SCAN+rVV10's energy from the gas was off by 0.38 eV on average (70% of their mean size), and too low in 16. Against seven measured activation energies of eliminations from silanes, halodisilanes and germanes in the gas, r²SCAN+rVV10 with zero-point terms was off by 0.18 eV on average (8%), and missed our mark on the changes between like reactions (0.28 eV off, or about 100% of their mean size). On those molecules ωB97M-V (7%) and CCSD(T) (5%) met our marks. The highest step of one atom's removal didn't predict the measured activation energies of eight whole etches of Si and SiO₂, and missed our mark. Three of those, all by halogens or their atoms, had a stage for which no path to a stable product was found, and the other five were off by 0.8 eV on average (about 80%). These checks, and any counts of repeated searches, are from calculations in our DFT code, another code. The quickest 26 of 28 steps that were searched afresh in both codes had the same sort of outcome, though in one a search found only a part of the path. Their r²SCAN+rVV10 barriers and other energies differed by a mean 0.018 eV (under 2%), and by at most 0.05 eV but for two reaction energies (0.13 and 0.28 eV), whose searches probably found different products. The other 2 weren't compared. RPBE has no dispersion term, so can put a state that dispersion binds, as it does a large adsorbed molecule, far too high. The methods' agreement is therefore also counted without it. A value “on a cluster” is a hybrid's on the slab, corrected to the named method on a cluster that is cut from it, and so isn't independent of that hybrid's."]}, {"quantity": "the saddle's energy from the gas, in eV"}, {"quantity": "the adsorption energy, in eV", "methods_and_checks": ["Plane-wave PAW DFT on slabs in VASP 6.6.1, with no zero-point terms. A learned potential proposed the structures, r²SCAN+rVV10 converged them, and any other method is a single point on those. Where 17 saddles from the same search were set against experiments, mostly for small molecules on silicon and metals, r²SCAN+rVV10's energy from the gas was off by 0.38 eV on average (70% of their mean size), and too low in 16. Against seven measured activation energies of eliminations from silanes, halodisilanes and germanes in the gas, r²SCAN+rVV10 with zero-point terms was off by 0.18 eV on average (8%), and missed our mark on the changes between like reactions (0.28 eV off, or about 100% of their mean size). On those molecules ωB97M-V (7%) and CCSD(T) (5%) met our marks. The highest step of one atom's removal didn't predict the measured activation energies of eight whole etches of Si and SiO₂, and missed our mark. Three of those, all by halogens or their atoms, had a stage for which no path to a stable product was found, and the other five were off by 0.8 eV on average (about 80%). These checks, and any counts of repeated searches, are from calculations in our DFT code, another code. The quickest 26 of 28 steps that were searched afresh in both codes had the same sort of outcome, though in one a search found only a part of the path. Their r²SCAN+rVV10 barriers and other energies differed by a mean 0.018 eV (under 2%), and by at most 0.05 eV but for two reaction energies (0.13 and 0.28 eV), whose searches probably found different products. The other 2 weren't compared. RPBE has no dispersion term, so can put a state that dispersion binds, as it does a large adsorbed molecule, far too high. The methods' agreement is therefore also counted without it. A value “on a cluster” is a hybrid's on the slab, corrected to the named method on a cluster that is cut from it, and so isn't independent of that hybrid's."], "members": [{"member": "(OH)₃", "r²SCAN+rVV10": -1.13, "HSE06-D3(BJ)": -1.03, "rev-vdW-DF2": -1.05, "RPBE": -0.56, "ωB97M-V on a cluster": -0.95}, {"member": "Br₃", "note": "Its own record lists a doubt. Its path starts with one bond already parted, for which no saddle was located.", "r²SCAN+rVV10": -0.84, "HSE06-D3(BJ)": -0.77, "rev-vdW-DF2": -0.77, "RPBE": -0.26, "ωB97M-V on a cluster": -0.72}, {"member": "Cl₃", "r²SCAN+rVV10": -0.82, "HSE06-D3(BJ)": -0.75, "rev-vdW-DF2": -0.76, "RPBE": -0.26, "ωB97M-V on a cluster": -0.71}, {"member": "F₃", "note": "Its own record lists a doubt.", "r²SCAN+rVV10": -0.86, "HSE06-D3(BJ)": -0.75, "rev-vdW-DF2": -0.75, "RPBE": -0.2, "ωB97M-V on a cluster": -0.71}, {"member": "H(OH)₂", "r²SCAN+rVV10": -1.17, "HSE06-D3(BJ)": -1.07, "rev-vdW-DF2": -1.09, "RPBE": -0.62, "ωB97M-V on a cluster": -1.01}, {"member": "HCl₂", "r²SCAN+rVV10": -0.8, "HSE06-D3(BJ)": -0.74, "rev-vdW-DF2": -0.74, "RPBE": -0.26, "ωB97M-V on a cluster": -0.7}, {"member": "HF₂", "note": "Its own record lists a doubt.", "r²SCAN+rVV10": -0.86, "HSE06-D3(BJ)": -0.7, "rev-vdW-DF2": -0.74, "RPBE": -0.12, "ωB97M-V on a cluster": -0.73}, {"member": "H₂(OH)", "r²SCAN+rVV10": -0.96, "CCSD(T) on a cluster": -0.8, "HSE06-D3(BJ)": -0.91, "rev-vdW-DF2": -0.92, "RPBE": -0.49, "ωB97M-V on a cluster": -0.86}, {"member": "H₂Cl", "r²SCAN+rVV10": -0.82, "CCSD(T) on a cluster": -0.67, "HSE06-D3(BJ)": -0.76, "rev-vdW-DF2": -0.76, "RPBE": -0.27, "ωB97M-V on a cluster": -0.71}, {"member": "H₂F", "r²SCAN+rVV10": -0.81, "CCSD(T) on a cluster": -0.64, "HSE06-D3(BJ)": -0.71, "rev-vdW-DF2": -0.71, "RPBE": -0.2, "ωB97M-V on a cluster": -0.71}, {"member": "H₃", "r²SCAN+rVV10": -0.72, "CCSD(T) on a cluster": -0.59, "HSE06-D3(BJ)": -0.65, "rev-vdW-DF2": -0.68, "RPBE": -0.21, "ωB97M-V on a cluster": -0.65}, {"member": "I₃", "note": "Its own record lists a doubt.", "r²SCAN+rVV10": -0.85, "HSE06-D3(BJ)": -0.79, "rev-vdW-DF2": -0.79, "RPBE": -0.27, "ωB97M-V on a cluster": -0.73}], "agreement": {"margin": 0.03, "all methods but RPBE and ωB97M-V on a cluster and CCSD(T) on a cluster": {"on_each_member's_sign": {"agree": 12, "disagree": 0}, "on_each_pair's_order": {"agree": 40, "disagree": 3, "too_close_to_tell": 23}}, "all methods": {"on_each_member's_sign": {"agree": 12, "disagree": 0}, "on_each_pair's_order": {"agree": 35, "disagree": 8, "too_close_to_tell": 23}}, "HSE06-D3(BJ) against r²SCAN+rVV10": {"on_each_member's_sign": {"agree": 12, "disagree": 0}, "on_each_pair's_order": {"agree": 41, "disagree": 3, "too_close_to_tell": 22}, "mean_difference": 0.0842, "mean_absolute_difference_as_percent_of_the_mean_size": 9.5, "mean_absolute_difference_in_changes_between_members_as_percent_of_their_mean_size": 24.0}, "rev-vdW-DF2 against r²SCAN+rVV10": {"on_each_member's_sign": {"agree": 12, "disagree": 0}, "on_each_pair's_order": {"agree": 40, "disagree": 0, "too_close_to_tell": 26}, "mean_difference": 0.0733, "mean_absolute_difference_as_percent_of_the_mean_size": 8.3, "mean_absolute_difference_in_changes_between_members_as_percent_of_their_mean_size": 21.1}, "RPBE against r²SCAN+rVV10": {"on_each_member's_sign": {"agree": 12, "disagree": 0}, "on_each_pair's_order": {"agree": 36, "disagree": 8, "too_close_to_tell": 22}, "mean_difference": 0.577, "mean_absolute_difference_as_percent_of_the_mean_size": 65.0, "mean_absolute_difference_in_changes_between_members_as_percent_of_their_mean_size": 54.4}, "ωB97M-V on a cluster against r²SCAN+rVV10": {"on_each_member's_sign": {"agree": 12, "disagree": 0}, "on_each_pair's_order": {"agree": 38, "disagree": 0, "too_close_to_tell": 28}, "mean_difference": 0.121, "mean_absolute_difference_as_percent_of_the_mean_size": 13.6, "mean_absolute_difference_in_changes_between_members_as_percent_of_their_mean_size": 24.6}, "CCSD(T) on a cluster against r²SCAN+rVV10": {"on_each_member's_sign": {"agree": 4, "disagree": 0}, "on_each_pair's_order": {"agree": 5, "disagree": 0, "too_close_to_tell": 1}, "mean_difference": 0.152, "mean_absolute_difference_as_percent_of_the_mean_size": 18.4, "mean_absolute_difference_in_changes_between_members_as_percent_of_their_mean_size": 17.8}}}, {"quantity": "the reaction energy, in eV", "methods_and_checks": ["Plane-wave PAW DFT on slabs in VASP 6.6.1, with no zero-point terms. A learned potential proposed the structures, r²SCAN+rVV10 converged them, and any other method is a single point on those. Where 17 saddles from the same search were set against experiments, mostly for small molecules on silicon and metals, r²SCAN+rVV10's energy from the gas was off by 0.38 eV on average (70% of their mean size), and too low in 16. Against seven measured activation energies of eliminations from silanes, halodisilanes and germanes in the gas, r²SCAN+rVV10 with zero-point terms was off by 0.18 eV on average (8%), and missed our mark on the changes between like reactions (0.28 eV off, or about 100% of their mean size). On those molecules ωB97M-V (7%) and CCSD(T) (5%) met our marks. The highest step of one atom's removal didn't predict the measured activation energies of eight whole etches of Si and SiO₂, and missed our mark. Three of those, all by halogens or their atoms, had a stage for which no path to a stable product was found, and the other five were off by 0.8 eV on average (about 80%). These checks, and any counts of repeated searches, are from calculations in our DFT code, another code. The quickest 26 of 28 steps that were searched afresh in both codes had the same sort of outcome, though in one a search found only a part of the path. Their r²SCAN+rVV10 barriers and other energies differed by a mean 0.018 eV (under 2%), and by at most 0.05 eV but for two reaction energies (0.13 and 0.28 eV), whose searches probably found different products. The other 2 weren't compared. RPBE has no dispersion term, so can put a state that dispersion binds, as it does a large adsorbed molecule, far too high. The methods' agreement is therefore also counted without it. A value “on a cluster” is a hybrid's on the slab, corrected to the named method on a cluster that is cut from it, and so isn't independent of that hybrid's."], "members": [{"member": "(OH)₃", "r²SCAN+rVV10": -1.15, "HSE06-D3(BJ)": -0.9, "rev-vdW-DF2": -0.96, "RPBE": -1.33, "ωB97M-V on a cluster": -1.09}, {"member": "Br₃", "note": "Its own record lists a doubt.", "r²SCAN+rVV10": -0.74, "HSE06-D3(BJ)": -0.25, "rev-vdW-DF2": -0.51, "RPBE": -1.25, "ωB97M-V on a cluster": -0.54}, {"member": "Cl₃", "r²SCAN+rVV10": -0.87, "HSE06-D3(BJ)": -0.46, "rev-vdW-DF2": -0.65, "RPBE": -1.26, "ωB97M-V on a cluster": -0.71}, {"member": "F₃", "note": "Its own record lists a doubt.", "r²SCAN+rVV10": -1.12, "HSE06-D3(BJ)": -0.87, "rev-vdW-DF2": -0.92, "RPBE": -1.13, "ωB97M-V on a cluster": -1.04}, {"member": "H(OH)₂", "r²SCAN+rVV10": -1.24, "HSE06-D3(BJ)": -0.99, "rev-vdW-DF2": -1.08, "RPBE": -1.4, "ωB97M-V on a cluster": -1.21}, {"member": "HCl₂", "r²SCAN+rVV10": -0.98, "HSE06-D3(BJ)": -0.62, "rev-vdW-DF2": -0.8, "RPBE": -1.25}, {"member": "HF₂", "note": "Its own record lists a doubt.", "r²SCAN+rVV10": -1.3, "HSE06-D3(BJ)": -1.04, "rev-vdW-DF2": -1.14, "RPBE": -1.34, "ωB97M-V on a cluster": -1.24}, {"member": "H₂(OH)", "r²SCAN+rVV10": -1.13, "CCSD(T) on a cluster": -1.08, "HSE06-D3(BJ)": -0.87, "rev-vdW-DF2": -0.99, "RPBE": -1.25, "ωB97M-V on a cluster": -1.1}, {"member": "H₂Cl", "r²SCAN+rVV10": -0.96, "CCSD(T) on a cluster": -0.88, "HSE06-D3(BJ)": -0.66, "rev-vdW-DF2": -0.82, "RPBE": -1.12, "ωB97M-V on a cluster": -0.89}, {"member": "H₂F", "r²SCAN+rVV10": -1.17, "CCSD(T) on a cluster": -1.15, "HSE06-D3(BJ)": -0.92, "rev-vdW-DF2": -1.03, "RPBE": -1.22, "ωB97M-V on a cluster": -1.14}, {"member": "H₃", "r²SCAN+rVV10": -0.84, "CCSD(T) on a cluster": -0.8, "HSE06-D3(BJ)": -0.59, "rev-vdW-DF2": -0.73, "RPBE": -0.92, "ωB97M-V on a cluster": -0.81}, {"member": "I₃", "note": "Its own record lists a doubt.", "r²SCAN+rVV10": -0.67, "HSE06-D3(BJ)": -0.05, "rev-vdW-DF2": -0.42, "RPBE": -1.33, "ωB97M-V on a cluster": -0.38}], "agreement": {"margin": 0.03, "all methods but RPBE and ωB97M-V on a cluster and CCSD(T) on a cluster": {"on_each_member's_sign": {"agree": 12, "disagree": 0}, "on_each_pair's_order": {"agree": 59, "disagree": 0, "too_close_to_tell": 7}}, "all methods": {"on_each_member's_sign": {"agree": 12, "disagree": 0}, "on_each_pair's_order": {"agree": 30, "disagree": 19, "too_close_to_tell": 17}}, "HSE06-D3(BJ) against r²SCAN+rVV10": {"on_each_member's_sign": {"agree": 12, "disagree": 0}, "on_each_pair's_order": {"agree": 59, "disagree": 0, "too_close_to_tell": 7}, "mean_difference": 0.329, "mean_absolute_difference_as_percent_of_the_mean_size": 32.5, "mean_absolute_difference_in_changes_between_members_as_percent_of_their_mean_size": 51.0}, "rev-vdW-DF2 against r²SCAN+rVV10": {"on_each_member's_sign": {"agree": 12, "disagree": 0}, "on_each_pair's_order": {"agree": 60, "disagree": 0, "too_close_to_tell": 6}, "mean_difference": 0.177, "mean_absolute_difference_as_percent_of_the_mean_size": 17.4, "mean_absolute_difference_in_changes_between_members_as_percent_of_their_mean_size": 21.0}, "RPBE against r²SCAN+rVV10": {"on_each_member's_sign": {"agree": 12, "disagree": 0}, "on_each_pair's_order": {"agree": 31, "disagree": 16, "too_close_to_tell": 19}, "mean_difference": -0.219, "mean_absolute_difference_as_percent_of_the_mean_size": 21.6, "mean_absolute_difference_in_changes_between_members_as_percent_of_their_mean_size": 94.3}, "ωB97M-V on a cluster against r²SCAN+rVV10": {"on_each_member's_sign": {"agree": 11, "disagree": 0}, "on_each_pair's_order": {"agree": 49, "disagree": 0, "too_close_to_tell": 6}, "mean_difference": 0.0945, "mean_absolute_difference_as_percent_of_the_mean_size": 9.3, "mean_absolute_difference_in_changes_between_members_as_percent_of_their_mean_size": 36.1}, "CCSD(T) on a cluster against r²SCAN+rVV10": {"on_each_member's_sign": {"agree": 4, "disagree": 0}, "on_each_pair's_order": {"agree": 6, "disagree": 0}, "mean_difference": 0.0475, "mean_absolute_difference_as_percent_of_the_mean_size": 4.6, "mean_absolute_difference_in_changes_between_members_as_percent_of_their_mean_size": 16.4}}}]}